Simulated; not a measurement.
{"step": "Ta(N(CH3)2)5(NH)* → Ta(HN(CH3)2)(N(CH3)2)4N*", "face": "ε-TaN(10-11)", "about": "Part of a network of reactions for the thermal atomic layer deposition of TaN on itself. The slab was cut from the crystal at rev-vdW-DF2's lattice (a = 5.210, c = 2.913 Å), and is 9.2 Å thick, with its lowest 58% of atoms held and N outermost. In rev-vdW-DF2 it had the lowest surface energy of 12 endings with the film's own formula, of 4 low-index faces that aren't polar, each in its smallest cell. In rev-vdW-DF2's tests of this slab with Cl, CO and an adatom, a finer k-mesh than the energies' moved an energy of adsorption by up to 0.02 eV (0.7%), a wider cell (where the site was the same) by 0.006 eV (0.3%), and more held layers by 0.03 eV (1.1%), where the percentages are of those energies' mean size. Vibrations are taken on a rigid slab, so by the reduced mass the stretch of a bond to one of its N, other than H's, can be a quarter or more too low. The film is taken to be this form of the crystal, though it may grow in another, or be amorphous.", "method": "Plane-wave PAW DFT in our DFT code. rev-vdW-DF2 made the structures and vibrations, from starts that learned potentials proposed, and r²SCAN+rVV10, optB88-vdW and RPBE are single points on those structures. optB88-vdW is close kin to rev-vdW-DF2, so their agreement shows little, and RPBE has no dispersion, so it binds large fragments too weakly. A star marks what is adsorbed. Each fragment is alone in its cell on a clean face, where a film that grows is crowded and rough. Energies are electronic, with no zero-point energy unless they say so. The slab is Ta84N84, with its lowest 98 atoms held, in a cell of 1.96 nm² by 30 Å, with a dipole correction. Its k-mesh is 2×2 shifted for structures and 2×2 shifted for energies, which are extrapolated from a Gaussian smearing of 0.2 eV. Each energy had a search for lower electronic states. rev-vdW-DF2's also tested for a magnet, and the other methods have spin only where it found one. Wavenumbers are with the slab held still, so by the reduced mass the stretch of a bond to one of its atoms is too low, by up to about half where that atom is much the lighter. Reactants and products are each at their lowest found, and apart, from runs that aren't among those timed here. Atoms count as bonded within 1.22 times the sum of their covalent radii plus 0.1 Å, and hollows of different stacking aren't told apart.", "search": "The learned potential PET-MAD began 36 scans and 80 guesses with the bonds half made, and refined the lowest, which it also tried at 24 other places. Another learned potential climbed from 32 copies of the lowest tops. DFT tried 2 of the lowest paths, and a lower one may exist. Moves between sites and conformers are taken to be faster than the step. One calculator jumped between all these structures, which is the likely cause of any warning on its trajectory's energy.", "known_errors": ["Against 15 barriers of small molecules on Ru, Rh, Ir and NiAl, derived from measurements (three are those of functionals that match molecular beams, one of them RPBE), the mean absolute error was 0.41 eV (46% of the mean size) in rev-vdW-DF2, 0.50 (55%) in r²SCAN+rVV10, 0.35 (39%) in optB88-vdW and 0.16 (18%) in RPBE. On average rev-vdW-DF2 put the 7 from the gas 0.56 eV (77%) too low, the 5 splittings on the surface 0.29 eV (31%) too low and the 3 recombinations 0.28 eV (22%) too high. In rev-vdW-DF2, 29 differences between them of over 0.2 eV (0.87 on average) were 58% off, and 86% had the right sign. So rev-vdW-DF2 missed our pass mark (0.2 eV and 25%, with differences under 50% off and 85% right in sign). RPBE met it. Trends between faces are barely tested. No measured case had a halogen, a precursor or a large ligand, or was on Mo or a silicide.", "In all 26 whole reactions that were checked against tabulated enthalpies (of metal halides, carbonyls and RuO₄), all four methods put the way from the gaseous precursor to the film too far uphill, by a mean 1.6 to 1.9 eV a molecule (47% to 57% of the mean size). Their spread doesn't show this error, and how it's shared among the steps is unknown.", "A random 162 steps were searched again on PET-MAD alone, about three times as hard and from another seed. In rev-vdW-DF2 its top was over 0.1 eV lower (about 14% of a typical barrier) in 24, and that much higher in 11. Only 10 of the lower ones were converged saddles that lead to the products, and those were at most 0.5 eV lower.", "As a test of the program alone, VASP made r²SCAN+rVV10 single points on the same structures for 1099 steps of smaller fragments without spin. Its barriers differed from our DFT code's by a mean 0.004 eV (0.6% of their mean size), and by at most 0.03."], "outcome": "On the lowest proposed path DFT couldn't converge this step's saddle, so the barrier is only an estimate, which may be too high or too low. The top is no stationary point: DFT relaxed it with its reacting coordinates held where PET-MAD's path was highest, and with springs on any other bond within the adsorbate that was about to part. ", "reaction_energy_eV": {"rev-vdW-DF2": -0.1, "r²SCAN+rVV10": -0.03, "optB88-vdW": -0.17, "RPBE": -0.41, "range": "0.38 eV, 214% of their mean size (0.14 eV without RPBE)", "signs": "too near zero to tell"}, "in_rev-vdW-DF2": {"apart": {"Ta(N(CH3)2)5(NH)*": "Ta to 1 N and 2 Ta; C to 1 Ta; H to 1 Ta; N to 1 Ta (×2); N to 2 Ta", "Ta(HN(CH3)2)(N(CH3)2)4N*": "Ta to 1 Ta; N to 1 Ta (×2); N to 2 Ta"}, "at_the_top": {"bonds_to_the_slab_Å": {"Ta1–Ta(s)": [3.3], "N24–Ta(s)": [2.44], "N42–Ta(s)": [2.28], "N47–Ta(s)": [2.1, 2.15]}, "own_bonds_Å": {"Ta1–N6": 2.39, "C2–N6": 1.46, "N6–C7": 1.46, "Ta1–N15": 2.04, "C11–N15": 1.45, "N15–C16": 1.47, "Ta1–N24": 2.28, "C20–N24": 1.48, "N24–C25": 1.47, "Ta1–N33": 2.01, "C29–N33": 1.46, "N33–C34": 1.46, "Ta1–N42": 2.41, "C38–N42": 1.48, "N42–C43": 1.47, "Ta1–N47": 2.04, "Ta1–H48": 2.23, "N47–H48": 1.24}, "bader_charge_e": -1.15, "bader_charges_e": {"Ta1": 2.51, "C2": 0.29, "N6": -1.09, "C7": 0.34, "C11": 0.35, "N15": -1.11, "C16": 0.32, "C20": 0.28, "N24": -1.14, "C25": 0.3, "C29": 0.34, "N33": -1.1, "C34": 0.31, "C38": 0.31, "N42": -1.14, "C43": 0.3, "N47": -1.53}, "work_function_eV": {"clean": 4.27, "with_it": 3.32}, "d_band_centre_of_the_bonded_atoms_when_clean_eV": 0.94, "largest_move_of_a_slab_atom_Å": 0.2, "wavenumbers_cm-1": "1258i 35 47 66 77 88 94 106 120 125 137 149 156 171 181 182 195 197 209 212 222 227 230 238 248 261 273 277 288 295 299 305 311 318 326 333 350 379 382 389 399 409 417 430 438 478 498 516 526 535 547 696 877 889 911 924 943 989 1005 1028 1029 1032 1037 1055 1058 1059 1061 1063 1089 1103 1106 1107 1114 1115 1117 1123 1124 1168 1183 1198 1222 1225 1311 1329 1361 1369 1380 1381 1382 1389 1395 1399 1401 1406 1407 1410 1412 1415 1418 1421 1428 1430 1435 1436 1442 1442 1446 1450 1452 1461 1463 1467 1472 1476 2540 2779 2805 2807 2859 2861 2868 2879 2883 2888 2893 2893 2897 2905 2916 2925 2927 2928 2940 2968 2983 2984 3029 3029 3043 3051 3060 3072 3090 3103"}}, "run_times": ["a search for a fragment's poses with the learned potential PET-MAD (216 atoms): 4,173 s on 16 vCPUs (AMD EPYC).", "a search for a step's saddles with the learned potential PET-MAD (216 atoms): 9,640 s on 16 vCPUs (Intel Xeon).", "rev-vdW-DF2 search for a saddle and its ends in our DFT code, with the learned potential PET-MAD choosing the steps, 2 runs (216 atoms): 10,476 to 26,847 s each on 16 vCPUs (AMD EPYC, Intel Xeon).", "rev-vdW-DF2 relaxation of a slab in our DFT code (168 atoms): 202 s on 16 vCPUs (Intel Xeon).", "a run of our DFT code that needed more memory, 2 runs (168 to 216 atoms): 352 to 372 s each on 16 vCPUs (AMD EPYC, Intel Xeon).", "rev-vdW-DF2 single point on a slab in our DFT code, with a search for lower electronic states, 2 runs (168 to 216 atoms): 668 to 1,023 s each on 32 vCPUs (Intel Xeon).", "r²SCAN+rVV10 single point on a slab in our DFT code, with a search for lower electronic states, 2 runs (168 to 216 atoms): 630 to 951 s each on 16 vCPUs (Intel Xeon).", "optB88-vdW single point on a slab in our DFT code, with a search for lower electronic states, 2 runs (168 to 216 atoms): 178 to 436 s each on 16 vCPUs (AMD EPYC).", "RPBE single point on a slab in our DFT code, with a search for lower electronic states, 2 runs (168 to 216 atoms): 201 to 332 s each on 16 vCPUs (Intel Xeon).", "rev-vdW-DF2 single point on a slab in our DFT code, with a search for lower electronic states (168 atoms): 150 s on 16 vCPUs (AMD EPYC).", "searches for saddles and their ends with a learned potential, and not DFT (216 atoms): 39 s on one shared H100.", "rev-vdW-DF2 force constants of an adsorbate by finite differences in our DFT code, 8 runs (216 atoms): 3,223 to 11,046 s each on 16 vCPUs (AMD EPYC, Intel Xeon)."]}